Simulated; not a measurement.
{"formula": "MnSnS2", "space_group": "R-3m", "property": "orbital make-up of the electronic states", "method": {"name": "r²SCAN, with Löwdin's projections of the states", "program": "our DFT code", "known_error": "In our tests on 61 crystals, our DFT code and VASP agreed within 0.05 eV on a centre and 1 point on a share nine times in ten, but another choice of orbitals often changes a share by 10 to 60% of itself, and typically moves a centre by 0.1 eV, or by 0.3 for an early metal's d and 0.7 for a metal's p."}, "notes": ["Our DFT code projects the states on free atoms' orbitals, made orthogonal by Löwdin's method, and our own script averages over energy, so counts and shares are approximate.", "A shell's centre is the mean energy of the middle 80% of its filled states, over all its element's atoms, and its marks are the means around their 10% and 90% points. Its count includes its share of the bonds, so a formally empty shell has one too.", "Energies are from the Fermi level, and states are counted down to −12 eV, or −17 for Sn 5s, Sn 5p and S 3p. A shell may have gaps between its marks, so its centre is a mean and needn't be a level. Weight in a distant band can pull a mark far out, and the centre too.", "Densities of states are of both spins, and are converged to about 5%, except beside narrow peaks and in dips. Those at the Fermi level are averaged over about 0.1 eV, so beside a steep edge they take in its tail.", "The rest of the states lies in shells that aren't named, such as most elements' outer s, or in no orbital, as between the atoms. Most metals' empty p shells aren't projected on, so their neighbours' counts and shares take in part of that weight.", "These states are calculated without spin–orbit coupling, which would split Sn 5p.", "The remaining notes are on the crystal's structure and ground state.", "Without a U, r²SCAN can turn an insulating sulfide or selenide with moments into a metal, as r²SCAN did GaV₄S₈ in our tests, though most such metals had no gap in HSE06 either.", "r²SCAN can give a metal moments that are too large, or that the real one lacks, and can choose the wrong order."], "values": {"filled_shells": {"Mn 3d": {"electrons_per_atom": 5.2, "centre_eV": -3.77, "lower_mark_eV": -5.4, "upper_mark_eV": -1.7}, "Sn 5s": {"electrons_per_atom": 1.7, "centre_eV": -6.49, "lower_mark_eV": -9.2, "upper_mark_eV": -1.7}, "Sn 5p": {"electrons_per_atom": 2.1, "centre_eV": null, "lower_mark_eV": null, "upper_mark_eV": -0.6}, "S 3p": {"electrons_per_atom": 4.7, "centre_eV": -3.78, "lower_mark_eV": -6.1, "upper_mark_eV": -1.5}}, "states_at_the_fermi_level_per_eV_per_atom": 0.45, "mean_states_per_eV_per_atom_in_ranges_from_the_fermi_level": {"−1.5 to 0 eV": 0.34, "−0.3 to 0 eV": 0.44, "0 to 0.3 eV": 0.42, "0 to 1.5 eV": 0.51}, "shares_at_the_fermi_level_percent": {"S 3p": 44, "Mn 3d": 26, "Sn 5p": 20, "Sn 5s": 5, "the rest": 5}, "states_at_the_fermi_level_per_eV_per_atom_of_its_element": {"Mn 3d": 0.48, "Sn 5s": 0.092, "Sn 5p": 0.36, "S 3p": 0.39}}, "structure": {"cell": {"a": 3.46, "c": 24.651}, "sites": [["Mn", "3a", 0, 0, 0], ["Sn", "3b", 0, 0, 0.5], ["S", "6c", 0, 0, 0.3877]], "relaxed_in": "r²SCAN", "starting_structure": "a calculated one from the Alexandria database"}, "ground_state": {"method": "r²SCAN", "program": "our DFT code", "energy_above_hull_meV_per_atom": 195, "magnetic_order": "ferromagnetic"}, "notes_on_the_results": {"notes": ["Part of Sn 5p lies far down, among the s bands, which pull its lower mark down to −9.4 eV, and can pull its centre too, which comes out at −3.27 eV, so neither is given as a value.", "Within 1.5 eV of the Fermi level the density of states, per eV and atom and averaged over about 0.1 eV, is highest (0.62) at +0.60 eV. Within 1.5 eV of the Fermi level it is lowest (0.21) at −0.80 eV."]}, "run_times": {"this_property": ["Our DFT code, r²SCAN single point with density of states (4 atoms, 12×12×12 k-mesh, 22×22×22 k-mesh for the density of states, spin-polarised): 44 s on 16 vCPUs (AMD EPYC)."]}}